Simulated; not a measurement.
{"formula": "Mg2Si5N8", "space_group": "Cc", "property": "elastic stiffness", "method": {"name": "r²SCAN, from the stresses under strains of about 1% with the atoms relaxed, at 0 K", "program": "dft", "known_error": "In our tests of r²SCAN on semiconductors and insulators without moments, the bulk modulus was typically 6% from the measured one (167 crystals), and the shear modulus 4%, mostly too high (57)."}, "notes": ["The constants are the independent ones, in Voigt's notation, with x along a and y in the plane of a and b.", "The first three moduli are a polycrystal's, as Hill's means of Reuss's and Voigt's bounds, and they give the sound speeds and the Debye temperature. The hydrostatic bulk modulus is a single crystal's, in the limit of zero pressure. The minimum conductivity is Cahill's estimate of what vibrations alone would carry in the same solid fully disordered, at high temperature, and isn't the crystal's.", "An elastically stable crystal can still have unstable vibrations.", "The remaining notes are on the crystal's structure and ground state.", "The gap in r²SCAN is typically 20 to 30% too narrow, by our tests."], "values": {"bulk_modulus_GPa": 165, "shear_modulus_GPa": 112, "young_modulus_GPa": 274, "poisson_ratio": 0.22, "elastically_stable": true, "elastic_constants_GPa": {"C11": 321, "C12": 107, "C13": 89.7, "C22": 312, "C23": 75.3, "C33": 315, "C44": 120, "C55": 111, "C66": 106, "C15": -11.2, "C25": 5.7, "C35": -17.7, "C46": -2.3}, "density_g_per_cm3": 2.97, "hydrostatic_bulk_modulus_GPa": 165, "bulk_modulus_bounds_GPa": [165, 166], "shear_modulus_bounds_GPa": [111, 112], "universal_anisotropy_index": 0.05, "bulk_over_shear_modulus": 1.48, "young_moduli_along_x_y_z_GPa": [269, 268, 280], "linear_compressibilities_along_x_y_z_per_TPa": [1.84, 2.04, 2.19], "longitudinal_sound_speed_km_per_s": 10.3, "transverse_sound_speed_km_per_s": 6.14, "mean_sound_speed_km_per_s": 6.79, "debye_temperature_K": 904, "minimum_lattice_thermal_conductivity_W_per_m_K": 2.5}, "structure": {"cell": {"a": 14.104, "b": 5.356, "c": 9.542, "beta": 110.98}, "sites": [["Mg", "4a", 0, 0.2368, 0], ["Mg", "4a", 0.0514, 0.2595, 0.6291], ["Si", "4a", 0.0288, 0.2249, 0.3183], ["Si", "4a", 0.2192, 0.0047, 0.0171], ["Si", "4a", 0.2253, 0.3119, 0.271], ["Si", "4a", 0.3319, 0.1856, 0.823], ["Si", "4a", 0.3348, 0.4938, 0.5812], ["N", "4a", 0.0937, 0.0455, 0.4749], ["N", "4a", 0.1007, 0.3964, 0.2335], ["N", "4a", 0.2461, 0.0152, 0.3549], ["N", "4a", 0.2585, 0.2783, 0.1142], ["N", "4a", 0.2898, 0.2257, 0.6319], ["N", "4a", 0.3165, 0.4858, 0.891], ["N", "4a", 0.4561, 0.0886, 0.8958], ["N", "4a", 0.4628, 0.4819, 0.6742]], "relaxed_in": "r²SCAN", "starting_structure": "a calculated one from the Open Quantum Materials Database"}, "ground_state": {"method": "r²SCAN", "program": "dft", "energy_above_hull_meV_per_atom": 56, "magnetic_order": "none"}, "run_times": {"this_property": ["r²SCAN relaxation in a fixed cell for the elastic constants, 9 runs (30 atoms, 60 k-points): from 18 s (3 steps) to 50 s (5 steps) on 16 vCPUs (AMD EPYC), summing to 4.8 min."]}}